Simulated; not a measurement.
{"formula": "KNaCaMg5Si8O22F2", "space_group": "C2", "property": "Bader charges", "method": {"name": "r²SCAN, with Bader's analysis of the density", "program": "our DFT code", "known_error": "In our tests on over 100 crystals, our DFT code's and VASP's mean charges of an element differed by 0.01 e in the median, and by about 0.3 e at most, in perchlorates, where our DFT code's match a calculation with all the electrons."}, "notes": ["A Bader charge is not an oxidation state: in a salt it's usually smaller, and in an alloy it also counts how the atoms share the space.", "Our own script averages the atoms' charges, and gives any maximum of the density on a bond between two like atoms of a non-metal or metalloid to those atoms.", "The remaining notes are on the crystal's structure and ground state.", "The gap in r²SCAN is typically 20 to 30% too narrow, by our tests."], "values": {"mean_charges_e": {"K": 0.89, "Na": 0.9, "Ca": 1.64, "Mg": 1.77, "Si": 3.33, "O": -1.69, "F": -0.91}, "mean_basin_volumes_Å3": {"K": 19.1, "Na": 8.5, "Ca": 11.9, "Mg": 4.5, "Si": 2.8, "O": 15.5, "F": 15.0}}, "structure": {"cell": {"a": 9.989, "b": 17.953, "c": 5.267, "beta": 104.95}, "sites": [["K", "2a", 0, 0, 0], ["Na", "2b", 0, 0.2218, 0.5], ["Ca", "2b", 0, 0.7745, 0.5], ["Mg", "2a", 0, 0.3155, 0], ["Mg", "2a", 0, 0.4959, 0], ["Mg", "2a", 0, 0.6735, 0], ["Mg", "2b", 0, 0.4058, 0.5], ["Mg", "2b", 0, 0.5852, 0.5], ["Si", "4c", 0.2151, 0.1689, 0.1966], ["Si", "4c", 0.2149, 0.8248, 0.192], ["Si", "4c", 0.2242, 0.082, 0.6987], ["Si", "4c", 0.2242, 0.9116, 0.6978], ["O", "4c", 0.1094, 0.5819, 0.2186], ["O", "4c", 0.1103, 0.4113, 0.2202], ["O", "4c", 0.1164, 0.6673, 0.7231], ["O", "4c", 0.1197, 0.3291, 0.7308], ["O", "4c", 0.1344, 0.7488, 0.2031], ["O", "4c", 0.1437, 0.2469, 0.2041], ["O", "4c", 0.1531, 0.8649, 0.8969], ["O", "4c", 0.1567, 0.8786, 0.4039], ["O", "4c", 0.1585, 0.1267, 0.9068], ["O", "4c", 0.1607, 0.1133, 0.4038], ["O", "4c", 0.1662, 0.9966, 0.6951], ["F", "4c", 0.1012, 0.4967, 0.7139]], "relaxed_in": "r²SCAN", "starting_structure": "a calculated one from the Materials Project"}, "ground_state": {"method": "r²SCAN", "program": "our DFT code", "energy_above_hull_meV_per_atom": 0, "magnetic_order": "none"}, "notes_on_the_results": {"notes": ["The remaining notes are on the crystal's structure and ground state.", "The crystal's relaxation began in space group P1 with 40 atoms in the primitive cell, and ended within 0.03 Å of the higher symmetry of space group C2."]}, "run_times": {"this_property": ["Our DFT code, r²SCAN single point with Bader charges (40 atoms, 108 k-points): 51 s on 16 vCPUs (Intel Xeon)."]}}